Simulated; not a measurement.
{"formula": "Ti3Mn2Ga3", "space_group": "P-62m", "property": "relaxed structure and formation energy", "method": {"name": "r²SCAN", "program": "dft", "known_error": "On magnetic metals in our tests, it missed measured formation enthalpies by 0.08 eV per atom and volumes by 2% on average. Its competing phases and elements may have used any of our builds. Put on one zero, their energies agreed within 0.13 meV per atom in nine of ten, but about one magnetic run in fifty ended in another state."}, "notes": ["A learned potential took the relaxation's first steps, and DFT finished it. No distortion of lower symmetry was looked for, except any that an order of spins or orbitals brings, so the crystal may be unstable against one.", "The hull is built from a list of measured and predicted phases of these elements, in the same method. Most of those were relaxed by a learned potential and then loosely by DFT, which in a few left the potential's cell as it was.", "In our tests the cohesive energies of 22 transition metals missed by 0.4 eV per atom on average, and a compound carries its elements' errors in proportion.", "The states at the Fermi level are averaged over about 0.1 eV.", "The formation energy is relative to ω-Ti (lower in r²SCAN than its usual form), antiferromagnetic δ-Mn (lower in r²SCAN than its usual form) and α-Ga.", "Our list of phases has no other structure of this formula, so none was compared.", "r²SCAN can give a metal moments that are too large, or that the real one lacks, and can choose the wrong order."], "values": {"formation_energy_eV_per_atom": -0.31, "energy_above_hull_meV_per_atom": 109, "cohesive_energy_eV_per_atom": 3.94, "band_gap_eV": 0.0, "states_at_fermi_level_per_eV_per_atom": 0.4, "unenhanced_sommerfeld_coefficient_mJ_per_K2_per_mol_of_atoms": 0.94, "density_g_per_cm3": 6.23, "volume_Å3_per_atom": 15.42, "magnetic_order": "ferrimagnetic", "kind_of_order_is_decided_in_this_method": true, "net_moment_μB_per_formula_unit": 3.58, "dimensions_of_bonding": 3, "is_polar": false, "nearest_neighbours_Å": {"Ti–Mn": 2.57, "Mn–Ga": 2.61}, "neighbours": {"Ti": "4 Mn at 2.57 Å, 6 Ga (2 at 2.83 and 4 at 2.88 Å) and 2 Ti at 3.17 Å", "Mn": "6 Ti at 2.57 Å and 3 Ga at 2.61 Å", "Ga": "2 Mn at 2.61 Å, 4 Ga (2 at 2.76 and 2 at 3.17 Å) and 6 Ti (2 at 2.83 and 4 at 2.88 Å)"}, "shortest_distances_of_other_pairs_Å": {"Mn–Mn": 3.17}, "lowest_mixture_of_other_formulas": [{"formula": "Ti4MnGa3", "space_group": "I4/mcm", "share_of_atoms": 0.667, "formation_energy_eV_per_atom": -0.485, "structure_is_from": "our own calculations"}, {"formula": "Mn3Ga", "space_group": "I4/mmm", "share_of_atoms": 0.167, "formation_energy_eV_per_atom": -0.172, "structure_is_from": "the Materials Project"}, {"formula": "TiMnGa2", "space_group": "P4/mmm", "share_of_atoms": 0.167, "formation_energy_eV_per_atom": -0.404, "structure_is_from": "Alexandria"}], "energy_above_that_mixture_meV_per_atom": 109}, "structure": {"cell": {"a": 6.702, "c": 3.171}, "sites": [["Ti", "3f", 0.4117, 0, 0], ["Mn", "2d", "1/3", "2/3", 0.5], ["Ga", "3g", 0.7623, 0, 0.5]], "relaxed_in": "r²SCAN", "before_relaxation": {"source": "a calculated one from the Alexandria database", "space_group": "P-62m", "cell": {"a": 6.699, "c": 3.065}, "sites": [["Ti", "3f", 0.421, 0, 0], ["Mn", "2d", "1/3", "2/3", 0.5], ["Ga", "3g", 0.7649, 0, 0.5]]}}, "run_times": {"relaxation_and_ground_state": ["The learned potential PET-OMat, first guess at the structure, which DFT may not use (8 atoms): 16 s on 4 vCPUs (Intel Xeon).", "r²SCAN single point, 2 runs (8 atoms, spin-polarised): 58 s (128 k-points) and 86 s (432 k-points, light settings) on 4 vCPUs (Intel Xeon).", "r²SCAN relaxation, 3 runs (spin-polarised, 6 steps): from 17 s (8 atoms, 432 k-points) to 2.0 min (16 atoms, 144 k-points) on 16 vCPUs (Intel Xeon), summing to 3.2 min.", "r²SCAN single point, 6 runs: from 19 s (8 atoms, 432 k-points, light settings) to 75 s (8 atoms, 1,024 k-points, spin-polarised) on 4 vCPUs (Intel Xeon), summing to 4.3 min.", "r²SCAN single point, 7 runs (spin-polarised): from 15 s (16 atoms, 216 k-points, light settings) to 82 s (16 atoms, 360 k-points) on 16 vCPUs, summing to 4.3 min.", "r²SCAN single point with band energies (8 atoms, 1,024 k-points, bands at 172 k-points, spin-polarised): 24 s on 16 vCPUs (Intel Xeon).", "Together these used 2.6 vCPU-hours."]}}